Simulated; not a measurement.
{"material": "amorphous Ge₄₃Si₂₇Te₃₀", "family": "selector and phase-change alloys", "design": {"base": "Ge", "second": "Te", "second_percent": 30, "third": "Si", "third_percent": 27, "fourth": null, "fourth_percent": 0}, "nominal_atomic_percent": {"Ge": 43.0, "Si": 27.0, "Te": 30.0}, "method": "One cell of this glass, which learned potentials quenched from the melt and DFT then relaxed. One cell's values scatter about the glass's. The melts were cooled under a load, which was chosen to bring six trial glasses near their measured densities. So fast a quench leaves more disorder than a real glass has, and the composition may really crystallise or unmix. VASP then calculated the cells in r²SCAN+rVV10 at one k-point, without spin. A cell counts as relaxed if no force is over 0.15 eV/Å. A learned potential proposes how the ions follow a strain or a field, and directions in which it slides are pinned. That can leave one cell's modulus a fifth too high. The moduli are Voigt's averages, an upper bound. Neighbours are counted within 0.4 Å of the sum of their covalent radii but not across four-membered rings, and their means are over the atoms. The mean bond length averages each kind of bond's median. The formation energy is from the elements' crystals and molecules, whose runs had their own cutoff and k-meshes, with no correction. The electrons' responses are plain r²SCAN's. The spectrum is of independent electrons on a finer mesh, with the empty bands raised by HSE06's shift. Tauc's line is fitted where α is 100,000 to 400,000 per cm. The index is at 1550 nm, from that spectrum alone. The index leaves out the defects' absorption, below the Tauc gap or under 0.25 eV in r²SCAN. A nearly gapless cell's index can be a fifth from the others'.", "check_against_measurements": {"summary": "Against measurements on chalcogenide films and glasses, this method's mean error, and its root-mean-square error in a change, were: density 3% low and 4% (32 cases, and 1 with no value); Young's modulus 14% low and 20% (32 cases); index 7% high and 11% (18 cases); dielectric constant κ 4% high and 24% (8 cases, and 2 with no value); Tauc gap 22% low and 29% (27 cases). Over amorphous materials of all sorts, they were 1% high and 2% for 50 bond lengths, and 1% high and 13% for 53 coordination numbers. Between like materials the Tauc gap did no better than predicting no change. There were too few cases to judge dielectric constant κ. No formation energy or thermal conductivity was compared.", "properties": {"density": {"bar": "met", "least_change_taken_as_resolved": "10%"}, "Young's modulus": {"bar": "missed, with an error in a change of 20%, against a bar of 13% and 44% for predicting no change", "least_change_taken_as_resolved": "22%"}, "refractive index": {"bar": "missed, with an error in a change of 11%, against a bar of 3.5% and 22% for predicting no change", "least_change_taken_as_resolved": "13%"}, "mean bond length": {"bar": "missed, with an error in a change of 2.7% among films, against a bar of 2% and 22% for predicting no change", "least_change_taken_as_resolved": "4%"}, "mean coordination number": {"bar": "missed, with an error in a change of 13% (15% among films), against a bar of 10% and 69% for predicting no change", "least_change_taken_as_resolved": "17%"}}, "failed": {"Tauc gap, between like materials": "an error in a change of 29%, against a bar of 9% and 24% for predicting no change"}}, "atoms_in_the_cell": {"Ge": 43, "Si": 27, "Te": 30}, "density_g_per_cm3": 4.869, "youngs_modulus_gpa": 50.663, "mean_coordination": 3.42, "mean_bond_length_angstrom": 2.529, "formation_energy_ev_per_atom": 0.13, "bulk_modulus_gpa": 37.247, "shear_modulus_gpa": 19.895, "failures": [], "structure_from_the_learned_potential": {"cubic_cell_side_angstrom": 13.802, "positions_angstrom": {"Ge": [[3.703, 11.19, 12.283], [1.314, 1.171, 9.737], [13.19, 2.017, 3.897], [6.045, 0.635, 1.109], [2.841, 3.026, 8.281], [8.895, 12.253, 2.019], [10.092, 5.231, 0.469], [13.497, 3.053, 10.151], [1.592, 9.947, 11.732], [7.954, 10.417, 5.454], [13.781, 10.407, 1.249], [4.369, 11.808, 3.156], [7.878, 2.033, 5.29], [3.614, 1.98, 4.35], [2.047, 9.111, 1.773], [1.147, 0.582, 12.26], [12.369, 5.357, 13.29], [13.498, 5.656, 3.528], [6.586, 13.715, 6.622], [8.018, 3.589, 3.332], [13.364, 10.771, 12.685], [12.515, 0.676, 1.878], [12.924, 4.575, 8.245], [11.441, 10.759, 6.049], [12.336, 6.725, 9.283], [11.199, 4.649, 6.45], [5.483, 9.907, 13.533], [9.207, 9.427, 12.66], [4.976, 2.548, 2.403], [12.87, 12.117, 2.796], [8.842, 3.319, 13.299], [3.13, 13.43, 13.311], [13.527, 11.971, 5.209], [4.133, 6.013, 0.621], [7.56, 3.141, 9.282], [1.303, 7.578, 12.03], [8.548, 13.124, 9.949], [7.781, 11.069, 0.089], [10.495, 2.042, 12.065], [0.938, 9.171, 7.664], [10.733, 7.133, 6.242], [9.996, 0.738, 2.082], [8.037, 2.094, 1.4]], "Si": [[1.305, 4.803, 7.241], [1.952, 7.06, 0.484], [0.33, 5.499, 1.183], [0.055, 1.904, 0.124], [9.986, 4.861, 2.923], [12.578, 3.15, 12.391], [4.739, 6.36, 2.969], [1.459, 3.416, 1.291], [1.66, 10.426, 5.657], [1.569, 2.996, 3.633], [11.824, 4.061, 4.177], [11.688, 9.048, 12.388], [2.586, 6.592, 10.3], [3.763, 11.515, 5.477], [5.593, 7.474, 13.039], [12.271, 8.696, 7.615], [3.065, 6.738, 4.6], [2.069, 6.961, 7.998], [12.777, 7.094, 11.636], [3.711, 3.55, 0.629], [5.829, 4.409, 3.643], [1.524, 10.726, 9.484], [1.537, 4.977, 4.881], [9.203, 8.462, 9.318], [1.761, 8.651, 4.095], [13.171, 12.896, 11.767], [4.361, 9.85, 1.826]], "Te": [[13.542, 12.692, 9.206], [9.981, 1.897, 9.541], [13.113, 8.088, 4.361], [7.557, 9.785, 10.592], [9.321, 12.13, 7.036], [3.765, 0.149, 6.276], [6.021, 8.535, 3.233], [4.907, 3.69, 5.947], [7.208, 13.133, 12.41], [3.749, 11.948, 9.747], [11.169, 10.063, 9.508], [8.282, 8.0, 7.048], [12.031, 8.429, 1.054], [6.249, 0.712, 9.219], [5.734, 10.855, 6.976], [8.653, 4.138, 6.746], [6.965, 4.132, 11.788], [2.205, 4.099, 10.769], [9.843, 6.165, 10.086], [4.27, 7.304, 6.783], [5.026, 7.205, 10.538], [2.48, 13.348, 2.123], [9.605, 7.19, 3.8], [10.82, 13.266, 12.547], [13.766, 0.642, 6.08], [10.132, 0.793, 4.691], [6.812, 12.838, 3.612], [8.168, 7.247, 0.07], [10.588, 10.727, 3.35], [4.641, 1.827, 12.702]]}}, "structure_relaxed_by_dft": {"cubic_cell_side_angstrom": 13.803, "positions_angstrom": {"Ge": [[3.618, 11.197, 12.287], [1.452, 0.977, 9.683], [13.226, 2.042, 3.918], [6.001, 0.764, 1.176], [2.697, 3.068, 7.96], [8.829, 12.307, 2.01], [10.218, 5.378, 0.59], [13.677, 2.929, 10.105], [1.521, 9.93, 11.723], [7.957, 10.416, 5.469], [13.773, 10.402, 1.267], [4.347, 11.818, 3.157], [7.887, 2.012, 5.343], [3.644, 1.98, 4.41], [2.043, 9.116, 1.776], [1.188, 0.495, 12.271], [12.428, 5.25, 13.31], [13.487, 5.644, 3.481], [6.666, 13.677, 6.667], [8.073, 3.552, 3.368], [13.288, 10.735, 12.716], [12.562, 0.672, 1.915], [12.934, 4.524, 8.295], [11.332, 10.677, 6.009], [12.344, 6.643, 9.377], [11.226, 4.651, 6.485], [5.399, 9.962, 13.514], [9.115, 9.413, 12.669], [4.99, 2.672, 2.477], [12.92, 12.132, 2.826], [9.022, 3.419, 13.41], [3.241, 13.443, 13.275], [13.484, 11.945, 5.258], [4.157, 6.083, 0.61], [7.501, 3.188, 9.316], [1.292, 7.547, 12.031], [8.427, 13.177, 10.017], [7.717, 11.07, 0.098], [10.537, 2.074, 12.021], [0.938, 9.157, 7.649], [10.688, 7.124, 6.269], [10.031, 0.786, 2.125], [8.076, 2.122, 1.387]], "Si": [[1.226, 4.911, 7.13], [1.948, 7.045, 0.504], [0.365, 5.444, 1.172], [0.106, 1.849, 0.112], [10.08, 4.79, 2.94], [12.686, 3.093, 12.337], [4.828, 6.42, 2.942], [1.507, 3.374, 1.291], [1.666, 10.417, 5.659], [1.608, 2.968, 3.642], [11.855, 4.053, 4.234], [11.611, 9.01, 12.444], [2.557, 6.582, 10.242], [3.768, 11.511, 5.505], [5.495, 7.576, 12.946], [12.318, 8.505, 7.722], [3.115, 6.743, 4.543], [2.078, 6.989, 7.945], [12.753, 7.056, 11.706], [3.752, 3.633, 0.656], [5.907, 4.497, 3.726], [1.459, 10.718, 9.47], [1.56, 5.002, 4.794], [9.142, 8.497, 9.31], [1.773, 8.645, 4.106], [13.105, 12.895, 11.829], [4.339, 9.875, 1.831]], "Te": [[13.438, 12.643, 9.246], [9.934, 1.963, 9.498], [13.146, 8.027, 4.447], [7.567, 9.98, 10.543], [9.325, 12.14, 7.108], [3.738, 0.132, 6.335], [6.131, 8.58, 3.138], [4.935, 3.696, 6.066], [7.095, 13.171, 12.474], [3.721, 11.856, 9.705], [11.173, 10.017, 9.483], [8.234, 8.013, 7.004], [12.044, 8.382, 1.122], [6.156, 0.757, 9.255], [5.752, 10.792, 6.995], [8.681, 4.135, 6.814], [6.95, 4.085, 11.989], [2.39, 4.026, 10.561], [9.783, 6.149, 10.032], [4.312, 7.304, 6.759], [4.994, 7.173, 10.452], [2.53, 13.392, 2.085], [9.593, 7.142, 3.787], [10.733, 13.294, 12.56], [13.688, 0.657, 6.104], [10.129, 0.743, 4.709], [6.722, 13.004, 3.553], [7.979, 7.089, 13.363], [10.596, 10.783, 3.326], [4.736, 1.997, 12.677]]}}, "run_times": ["melt and quench on a learned NEP in LAMMPS, and an anneal on PET-MAD-S 1.6, 6 runs (100 atoms): 1,235 to 1,450 s each on 4 vCPUs (AMD EPYC).", "r²SCAN+rVV10 relaxation in VASP, 6 runs (100 atoms): 459 to 1,495 s each on 16 vCPUs (AMD EPYC).", "r²SCAN response to a field in VASP, with no result: 116 s on 16 vCPUs (AMD EPYC).", "r²SCAN+rVV10 elastic constants in VASP, 6 runs (100 atoms): 616 to 2,011 s each on 16 vCPUs (AMD EPYC, Intel Xeon).", "HSE06 levels in VASP, 4 runs (100 atoms): 132 to 181 s each on 16 vCPUs (AMD EPYC, Intel Xeon).", "r²SCAN optical spectrum in VASP, 4 runs (100 atoms): 396 to 774 s each on 16 vCPUs (AMD EPYC, Intel Xeon).", "r²SCAN response to a field in VASP, 3 runs (100 atoms): 967 to 3,186 s each on 16 vCPUs (AMD EPYC, Intel Xeon).", "r²SCAN+rVV10 force constants in VASP, 3 runs (100 atoms): 424 to 649 s each on 16 vCPUs (AMD EPYC, Intel Xeon)."]}